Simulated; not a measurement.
{"formula": "AgTeSe4", "space_group": "P2/c", "property": "Bader charges", "method": {"name": "r²SCAN+rVV10, with Bader's analysis of the density", "program": "our DFT code", "known_error": "In our tests on over 100 crystals, our DFT code's and VASP's mean charges of an element differed by 0.01 e in the median, and by about 0.3 e at most, in perchlorates, where our DFT code's match a calculation with all the electrons."}, "notes": ["A Bader charge is not an oxidation state: in a salt it's usually smaller, and in an alloy it also counts how the atoms share the space.", "Our own script averages the atoms' charges, and gives any maximum of the density on a bond between two like atoms of a non-metal or metalloid to those atoms.", "Electrons between the atoms, as in an electride, count as an atom's unless the density has a maximum there.", "The values leave out spin–orbit coupling."], "values": {"mean_charges_e": {"Ag": 0.34, "Te": 0.55, "Se": -0.22}, "mean_basin_volumes_Å3": {"Ag": 21.7, "Te": 29.9, "Se": 27.6}}, "structure": {"cell": {"a": 5.375, "b": 7.66, "c": 8.228, "beta": 106.83}, "sites": [["Ag", "2e", 0, 0.2958, 0.25], ["Te", "2f", 0.5, 0.8135, 0.25], ["Se", "4g", 0.1854, 0.0855, 0.0514], ["Se", "4g", 0.3003, 0.4532, 0.5212]], "relaxed_in": "r²SCAN+rVV10", "starting_structure": "a calculated one from the Alexandria database"}, "ground_state": {"method": "r²SCAN+rVV10", "program": "our DFT code", "energy_above_hull_meV_per_atom": 119, "magnetic_order": "none"}, "run_times": {"this_property": ["Our DFT code, r²SCAN+rVV10 single point with Bader charges (12 atoms, 280 k-points): 29 s on 16 vCPUs (AMD EPYC)."]}}